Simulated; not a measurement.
{"formula": "PbNp2Br8", "space_group": "C2/m", "property": "relaxed structure and formation energy", "method": {"name": "r²SCAN+rVV10", "program": "dft", "known_error": "On compounds of Pa to Cm in our tests, with or without rVV10, it missed over 50 measured formation enthalpies by 0.07 to 0.08 eV per atom and 147 volumes by 2.2% on average."}, "notes": ["A learned potential took the relaxation's first steps, and DFT finished it. No distortion of lower symmetry was looked for, except any that an order of spins or orbitals brings, so the crystal may be unstable against one.", "The values with spin–orbit coupling rest on a further run, with no atom moved and the spins started along c. All the others leave it out. With Pa to Cm we haven't tested the coupling's effect on the formation energy against measurement, and it can differ much between functionals and between programs.", "The hull is built from a list of measured and predicted phases of these elements, in the same method. Most of those were relaxed by a learned potential and then loosely by DFT, which in a few left the potential's cell as it was.", "In our tests the cohesive energies of Th to Cm missed by up to 1 eV per atom.", "Without spin–orbit coupling, which lowers free atoms of Tl, Pb, Bi and Po, the cohesive energy is too high.", "A label such as Br1 counts that element's sites, in the structure's order.", "The formation energy is relative to fcc Pb, α-Np and solid Br₂.", "Our list of phases has no other structure of this formula, so none was compared.", "A partly filled 5f shell has several states in r²SCAN, and a calculation can end in one that is up to 0.1 eV per atom above the lowest, with another gap and another ranking of the magnetic orders.", "The moments on neptunium are the spins alone, without the orbital moment, which opposes the spin and is usually as large or larger. The real moments on neptunium, and their order, may be quite different, or they may vanish.", "Neptunium has no stable isotope, so this crystal is radioactive.", "With spin–orbit coupling a gap in r²SCAN+rVV10 is usually too narrow, so it needn't be nearer the real one than the gap without.", "r²SCAN+rVV10 can choose the wrong magnetic order, or give one to a crystal that really has none."], "caution": "Some of these results are doubtful; see the notes after them.", "values": {"formation_energy_eV_per_atom": -1.665, "energy_above_hull_meV_per_atom": 43, "cohesive_energy_eV_per_atom": 3.92, "band_gap_eV": 1.76, "gap_is_direct": false, "least_direct_gap_eV": 1.81, "density_g_per_cm3": 6.24, "volume_Å3_per_atom": 31.96, "magnetic_order": "ferromagnetic", "kind_of_order_is_decided_in_this_method": false, "net_moment_μB_per_formula_unit": 8.0, "formation_energy_with_spin_orbit_eV_per_atom": -1.593, "band_gap_with_spin_orbit_eV": 1.42, "dimensions_of_bonding": 2, "is_polar": false, "nearest_neighbours_Å": {"Np–Br": 2.91, "Pb–Br": 2.98}, "neighbours": {"Pb": "6 Br (4 at 2.98 and 2 at 3.07 Å) [PbBr₆ octahedron, angles 77 to 103°]", "Np": "8 Br at 2.91 to 3.14 Å", "Br1": "2 Np at 2.91 Å (92° apart)", "Br2": "1 Pb at 3.07 Å and 2 Np at 3.08 Å", "Br3": "3 Np (2 at 3.06 and 1 at 3.14 Å)", "Br4": "2 Pb at 2.98 Å and 1 Np at 3.10 Å"}, "lowest_mixture_of_other_formulas": [{"formula": "NpBr3", "space_group": "P6_3/m", "share_of_atoms": 0.727, "formation_energy_eV_per_atom": -1.952, "structure_is_from": "the Materials Project"}, {"formula": "PbBr2", "space_group": "Pnma", "share_of_atoms": 0.273, "formation_energy_eV_per_atom": -1.055, "structure_is_from": "the Materials Project"}], "energy_above_that_mixture_meV_per_atom": 43}, "structure": {"cell": {"a": 21.698, "b": 4.194, "c": 7.725, "beta": 90.57}, "sites": [["Pb", "2a", 0, 0, 0], ["Np", "4i", 0.339, 0, 0.6653], ["Br", "4i", 0.1107, 0, 0.5527], ["Br", "4i", 0.1407, 0, 0.0484], ["Br", "4i", 0.2636, 0, 0.3168], ["Br", "4i", 0.48, 0, 0.7306]], "relaxed_in": "r²SCAN+rVV10", "before_relaxation": {"source": "a calculated one from the Alexandria database", "space_group": "C2/m", "cell": {"a": 23.106, "b": 4.159, "c": 8.298, "beta": 97.23}, "sites": [["Pb", "2a", 0, 0, 0], ["Np", "4i", 0.3408, 0, 0.6549], ["Br", "4i", 0.1181, 0, 0.5454], ["Br", "4i", 0.1337, 0, 0.0718], ["Br", "4i", 0.2555, 0, 0.3301], ["Br", "4i", 0.4782, 0, 0.735]]}}, "notes_on_the_results": {"notes": ["Through its 6 Br, Pb shares edges with 2 Pb and 4 Np. Through its 8 Br, Np shares faces with 2 Np, and edges with 2 Pb and 2 Np.", "The strongest bonds, judged by their lengths, form layers, and the shortest contact between those is Br–Br at 3.68 Å.", "The magnetic order is undecided, since the lowest states are too close to rank with confidence.", "The gap depends on the order: in r²SCAN+rVV10 and on the same k-points, another state, with opposed spins and no net moment, has a gap that is 0.05 eV wider.", "The band gap is indirect, from a point near k = (0.83, 0.08, 0.44) to Γ. Both edges of the gap belong to the majority spin. The least direct gap within one spin lies at Γ. r²SCAN puts the filled 5f levels of neptunium too high and the empty ones too low, so the real gap may be much wider than r²SCAN's, as it was by 1.5 to 2 eV in our tests of three dioxides. Here k is in the reciprocal axes of the conventional cell."]}, "run_times": {"relaxation_and_ground_state": ["The learned potential PET-OMat, first guess at the structure, which DFT may not use (11 atoms): 11 s on 4 vCPUs (Intel Xeon).", "r²SCAN+rVV10 single point, 4 runs (11 atoms, spin-polarised): from 1.9 min (36 k-points, light settings) to 4.1 min (36 k-points) on 4 vCPUs (Intel Xeon), summing to 10 min.", "r²SCAN+rVV10 single point, 16 runs (spin-polarised, light settings): from 28 s (22 atoms, 18 k-points) to 15 min (44 atoms, 32 k-points) on 16 vCPUs, summing to 39 min.", "r²SCAN+rVV10 relaxation, 5 runs (spin-polarised): from 78 s (11 atoms, 36 k-points, 2 steps) to 5.4 min (11 atoms, 36 k-points, 13 steps) on 16 vCPUs, summing to 15 min.", "r²SCAN+rVV10 single point with band energies, 5 runs (11 atoms, spin-polarised): from 46 s (25 k-points, bands at 16 k-points) to 2.8 min (150 k-points, bands at 63 k-points) on 16 vCPUs, summing to 8.5 min.", "r²SCAN+rVV10+SOC single point with band energies, 2 runs (11 atoms, 25 k-points): 2.6 min (bands at 16 k-points) and 14 min (with a search for the band edges over many further k-points) on 16 vCPUs (Intel Xeon).", "Together these used 22 vCPU-hours."]}}